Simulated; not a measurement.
{"formula": "Y10RhCd3", "space_group": "P6_3/mmc", "property": "relaxed structure and formation energy", "method": {"name": "r²SCAN", "program": "dft", "known_error": "On alloys and other crystals with few anions or none in our tests, it missed measured formation enthalpies by 0.05 eV per atom and volumes by 1.5% on average. Its competing phases and elements may have used any of our builds. Put on one zero, their energies agreed within 0.13 meV per atom in nine of ten, but about one magnetic run in fifty ended in another state."}, "notes": ["A learned potential took the relaxation's first steps, and DFT finished it. No distortion of lower symmetry was looked for, except any that an order of spins or orbitals brings, so the crystal may be unstable against one.", "The hull is built from a list of measured and predicted phases of these elements, in the same method. Most of those were relaxed by a learned potential and then loosely by DFT, which in a few left the potential's cell as it was.", "In our tests the cohesive energies of 22 transition metals missed by 0.4 eV per atom on average, and a compound carries its elements' errors in proportion.", "The states at the Fermi level are averaged over about 0.1 eV.", "A label such as Y1 counts that element's sites, in the structure's order.", "The formation energy is relative to hcp Y (ferromagnetic in r²SCAN, unlike the real metal; the moments lower that metal by about 40 meV per Y atom), fcc Rh and hcp Cd.", "Our list of phases has no other structure of this formula, so none was compared."], "structure": {"cell": {"a": 9.722, "c": 9.745}, "sites": [["Y", "2a", 0, 0, 0], ["Y", "6h", 0.5429, 0.0858, 0.25], ["Y", "12k", 0.2094, 0.4188, 0.0618], ["Rh", "2c", "1/3", "2/3", 0.25], ["Cd", "6h", 0.8848, 0.7696, 0.25]], "relaxed_in": "r²SCAN", "before_relaxation": {"source": "a calculated one from the Materials Cloud three-dimensional crystals database, as copied in the data set Massive Atomic Diversity", "space_group": "P6_3/mmc", "cell": {"a": 9.528, "c": 9.647}, "sites": [["Y", "2a", 0, 0, 0], ["Y", "6h", 0.5427, 0.0854, 0.25], ["Y", "12k", 0.2089, 0.4178, 0.0603], ["Rh", "2c", "1/3", "2/3", 0.25], ["Cd", "6h", 0.8854, 0.7708, 0.25]]}}, "values": {"formation_energy_eV_per_atom": -0.352, "energy_above_hull_meV_per_atom": 0, "cohesive_energy_eV_per_atom": 3.91, "band_gap_eV": 0.0, "states_at_fermi_level_per_eV_per_atom": 0.82, "unenhanced_sommerfeld_coefficient_mJ_per_K2_per_mol_of_atoms": 1.93, "density_g_per_cm3": 5.53, "volume_Å3_per_atom": 28.49, "magnetic_order": "none", "dimensions_of_bonding": 3, "is_polar": false, "nearest_neighbours_Å": {"Y–Rh": 2.78, "Y–Cd": 3.11}, "neighbours": {"Y1": "6 Cd at 3.11 Å and 6 Y at 3.58 Å [icosahedron]", "Y2": "2 Cd at 3.19 Å (171° apart), 1 Rh at 3.53 Å and 10 Y (4 at 3.58, 2 at 3.61 and 4 at 3.69 Å)", "Y3": "1 Rh at 2.78 Å, 3 Cd (1 at 3.43 and 2 at 3.57 Å) and 10 Y at 3.58 to 3.73 Å", "Rh": "9 Y (6 at 2.78 and 3 at 3.53 Å)", "Cd": "10 Y at 3.11 to 3.57 Å and 2 Cd at 3.36 Å [icosahedron]"}, "lowest_mixture_of_other_formulas": [{"formula": "Y2Cd", "space_group": "Pnma", "share_of_atoms": 0.429, "formation_energy_eV_per_atom": -0.28, "structure_is_from": "OQMD"}, {"formula": "Y4RhCd", "space_group": "F-43m", "share_of_atoms": 0.429, "formation_energy_eV_per_atom": -0.504, "structure_is_by_analogy": true}, {"formula": "Y", "share_of_atoms": 0.143}], "energy_above_that_mixture_meV_per_atom": -17}, "notes_on_the_results": {"notes": ["The relaxed crystal is itself among the listed phases, one built by analogy with a form of Er₁₀RhCd₃.", "No lower state came from starting with parallel or opposed spins."]}, "run_times": {"relaxation_and_ground_state": ["The learned potential PET-MAD, first guess at the structure, which DFT may not use (28 atoms): 18 s on 4 vCPUs (AMD EPYC).", "r²SCAN single point, 2 runs (28 atoms): 35 s (4×4×4 k-mesh, light settings) and 2.0 min (3×3×3 k-mesh, spin-polarised) on 4 vCPUs (AMD EPYC).", "r²SCAN single point, 21 runs: from 21 s (28 atoms, 5×5×5 k-mesh) to 3.4 min (28 atoms, 4×4×4 k-mesh, spin-polarised, light settings) on 16 vCPUs, summing to 24 min.", "r²SCAN relaxation (28 atoms, 4×4×4 k-mesh, 5 steps): 24 s on 16 vCPUs (AMD EPYC).", "r²SCAN single point with band energies (28 atoms, 4×4×4 k-mesh, bands at 56 k-points): 44 s on 16 vCPUs (AMD EPYC).", "Together these used 7.0 vCPU-hours."]}}